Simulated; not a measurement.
{"formula": "Ag8Se", "space_group": "I4/mmm", "property": "orbital make-up of the electronic states", "method": {"name": "r²SCAN, with Löwdin's projections of the states", "program": "our DFT code", "known_error": "In our tests on 61 crystals, our DFT code and VASP agreed within 0.05 eV on a centre and 1 point on a share nine times in ten, but another choice of orbitals often changes a share by 10 to 60% of itself, and typically moves a centre by 0.1 eV, or by 0.3 for an early metal's d and 0.7 for a metal's p."}, "notes": ["Our DFT code projects the states on free atoms' orbitals, made orthogonal by Löwdin's method, and our own script averages over energy, so counts and shares are approximate.", "A shell's centre is the mean energy of the middle 80% of its filled states, over all its element's atoms, and its marks are the means around their 10% and 90% points. Its count includes its share of the bonds, so a formally empty shell has one too.", "Energies are from the Fermi level, and states are counted down to −12 eV, or −17 for Se 4p. A shell may have gaps between its marks, so its centre is a mean and needn't be a level. Weight in a distant band can pull a mark far out, and the centre too.", "Densities of states are of both spins, and are converged to about 5%, except beside narrow peaks and in dips. Those at the Fermi level are averaged over about 0.1 eV, so beside a steep edge they take in its tail.", "These states are calculated without spin–orbit coupling, which would split Se 4p."], "caution": "Some of these results are doubtful; see the notes after them.", "values": {"filled_shells": {"Ag 4d": {"electrons_per_atom": 9.9, "centre_eV": -4.63, "lower_mark_eV": -6.0, "upper_mark_eV": -3.3}, "Se 4p": {"electrons_per_atom": 4.8, "centre_eV": -3.6, "lower_mark_eV": -6.4, "upper_mark_eV": -0.8}}, "states_at_the_fermi_level_per_eV_per_atom": 0.22, "mean_states_per_eV_per_atom_in_ranges_from_the_fermi_level": {"−1.5 to 0 eV": 0.29, "−0.3 to 0 eV": 0.22, "0 to 0.3 eV": 0.26, "0 to 1.5 eV": 0.21}, "shares_at_the_fermi_level_percent": {"Se 4p": 20, "Ag 4d": 15, "the rest": 66}, "states_at_the_fermi_level_per_eV_per_atom_of_its_element": {"Ag 4d": 0.036, "Se 4p": 0.39}}, "structure": {"cell": {"a": 8.942, "c": 4.008}, "sites": [["Ag", "8h", 0.3298, 0.3298, 0], ["Ag", "8i", 0.3368, 0, 0], ["Se", "2a", 0, 0, 0]], "relaxed_in": "r²SCAN", "starting_structure": "a calculated one from the Alexandria database"}, "ground_state": {"method": "r²SCAN", "program": "our DFT code", "energy_above_hull_meV_per_atom": 40, "magnetic_order": "none"}, "notes_on_the_results": {"notes": ["Within 1.5 eV of the Fermi level the density of states, per eV and atom and averaged over about 0.1 eV, is highest (0.39) at −1.30 eV. It stays above half of that from −1.53 to +0.47 eV, which reaches beyond those 1.5 eV. Within 1.5 eV of the Fermi level it is lowest (0.17) at +0.60 eV.", "The rest of the states lies in shells that aren't named, such as most elements' outer s, or in no orbital, as between the atoms. At the Fermi level it is so large that the named shells are a poor description. Most metals' empty p shells aren't projected on, so their neighbours' counts and shares take in part of that weight."]}, "run_times": {"this_property": ["Our DFT code, r²SCAN single point with density of states (9 atoms, 10×10×10 k-mesh, 18×18×18 k-mesh for the density of states): 41 s on 16 vCPUs (AMD EPYC)."]}}